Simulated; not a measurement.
{"formula": "NaBiWMoO8", "space_group": "I-4", "property": "Bader charges", "method": {"name": "r²SCAN, with Bader's analysis of the density", "program": "our DFT code", "known_error": "In our tests on over 100 crystals, our DFT code's and VASP's mean charges of an element differed by 0.01 e in the median, and by about 0.3 e at most, in perchlorates, where our DFT code's match a calculation with all the electrons."}, "notes": ["Sites are numbered by element in the order of the structure's list, and are given only where an element's atoms differ by 0.05 e or more.", "A Bader charge is not an oxidation state: in a salt it's usually smaller, and in an alloy it also counts how the atoms share the space.", "Our own script averages the atoms' charges, and gives any maximum of the density on a bond between two like atoms of a non-metal or metalloid to those atoms.", "The values leave out spin–orbit coupling.", "The remaining notes are on the crystal's structure and ground state.", "With spin–orbit coupling a gap in r²SCAN is usually too narrow, so it needn't be nearer the real one than the gap without."], "structure": {"cell": {"a": 5.267, "c": 11.419}, "sites": [["Na", "2a", 0, 0, 0], ["Bi", "2c", 0, 0.5, 0.25], ["W", "2d", 0, 0.5, 0.75], ["Mo", "2b", 0, 0, 0.5], ["O", "8g", 0.1485, 0.237, 0.4128], ["O", "8g", 0.1554, 0.7417, 0.8336]], "relaxed_in": "r²SCAN", "starting_structure": "a calculated one from the Open Quantum Materials Database"}, "values": {"mean_charges_e": {"Na": 0.9, "Bi": 2.16, "W": 2.98, "Mo": 2.76, "O": -1.1}, "charges_of_unlike_sites_e": {"O1": -1.07, "O2": -1.13}, "mean_basin_volumes_Å3": {"Na": 8.2, "Bi": 16.4, "W": 10.1, "Mo": 9.8, "O": 14.2}}, "ground_state": {"method": "r²SCAN", "program": "our DFT code", "energy_above_hull_meV_per_atom": 1, "magnetic_order": "none"}, "notes_on_the_results": {"notes": ["The remaining notes are on the crystal's structure and ground state.", "Without spin–orbit coupling, a wide gap in r²SCAN of an oxide of Bi is typically within about 10% of the measured edge of absorption."]}, "run_times": {"this_property": ["Our DFT code, r²SCAN single point with Bader charges (12 atoms, 245 k-points): 15 s on 4 vCPUs (Intel Xeon)."]}}